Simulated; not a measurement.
{"formula": "Pt9Zn2Sn", "space_group": "P4/mmm", "property": "band gap", "method": {"name": "HSE06, without phonons or spin–orbit coupling", "program": "dft", "known_error": "In our tests HSE06 closed several narrow gaps, of up to 0.3 eV, and an optical one of 0.75 eV. A zero can also be false where the real crystal has a lower symmetry."}, "values": {"band_gap_eV": 0.0, "band_gap_with_spin_orbit_eV": null}, "structure": {"cell": {"a": 3.936, "c": 11.837}, "sites": [["Pt", "1a", 0, 0, 0], ["Pt", "2e", 0, 0.5, 0.5], ["Pt", "2g", 0, 0, 0.3374], ["Pt", "4i", 0, 0.5, 0.1754], ["Zn", "2h", 0.5, 0.5, 0.3389], ["Sn", "1c", 0.5, 0.5, 0]], "relaxed_in": "r²SCAN", "starting_structure": "a calculated one from the Alexandria database"}, "ground_state": {"method": "r²SCAN", "program": "dft", "energy_above_hull_meV_per_atom": 6, "band_gap_eV": 0.0, "band_gap_with_spin_orbit_eV": 0.0, "magnetic_order": "none"}, "notes_on_the_results": {"notes": ["HSE06 with spin–orbit coupling wasn't run, since so plain a metal would have no gap with it either."]}, "run_times": {"this_property": ["HSE06 single point with band energies (12 atoms, 147 k-points, bands at 15 k-points): 39 s on 16 vCPUs (AMD EPYC)."]}}